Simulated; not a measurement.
{"formula": "NaCoScCl6", "space_group": "P-31c", "property": "effective masses", "method": {"name": "r²SCAN+U without spin–orbit coupling or phonons, as the bare bands' conductivity masses, averaged over each edge's carriers at 300 K", "program": "The DFT code and BoltzTraP2 26.3.1"}, "notes": ["A carrier's mass is the harmonic mean over directions.", "The distance to the next band is the least at one k-point, among the states within 0.1 eV of the edge.", "A density-of-states mass is that of one band with both spins which would hold as many carriers.", "The moments are held in their order, which a real crystal may have lost at 300 K. Another order, even of nearly the same energy, can halve or double a heavy mass.", "Values are capped at 50 mₑ. A heavier mass is only rough, and the interpolation's noise can make it far too light.", "These masses can depend strongly on the U, and with the same U two codes differed by a quarter in one of our tests. Real carriers in such a crystal may hop as small polarons, which are left out.", "Coordinates of k are in the reciprocal axes of the conventional cell.", "The remaining notes are on the crystal's structure and ground state.", "In our tests on five chlorides and bromides, the gap in r²SCAN with a U was up to 1.5 eV too narrow.", "r²SCAN+U can choose the wrong magnetic order, or give one to a crystal that really has none."], "caution": "Some of these results are doubtful; see the notes after them.", "values": {"electron_mass_mₑ": 49, "electron_masses_by_direction_mₑ": {"in the ab plane": 36, "along c": "over 50"}, "electron_density_of_states_mass_mₑ": 19, "effective_density_of_conduction_states_at_300_K_per_cm3": 2.2e+21, "conduction_bottom_at": "near k = (0.35, 0.29, 0)", "distance_to_the_next_conduction_band_of_its_spin_eV": 0.0, "distance_to_the_conduction_bottom_of_the_other_spin_eV": 0.65, "hole_mass_mₑ": 7.1, "hole_masses_by_direction_mₑ": {"in the ab plane": 5.3, "along c": 22}, "hole_density_of_states_mass_mₑ": 11, "effective_density_of_valence_states_at_300_K_per_cm3": 8.9e+20, "valence_top_at": "M", "distance_to_the_next_valence_band_of_its_spin_eV": 0.0, "distance_to_the_valence_top_of_the_other_spin_eV": 0.04}, "structure": {"cell": {"a": 6.366, "c": 12.25}, "sites": [["Na", "2b", 0, 0, 0], ["Co", "2c", "1/3", "2/3", 0.25], ["Sc", "2d", "2/3", "1/3", 0.25], ["Cl", "12i", 0.0038, 0.3593, 0.1364]], "relaxed_in": "r²SCAN+U (U = 2.3 eV on Co)", "starting_structure": "a calculated one from the Alexandria database"}, "ground_state": {"method": "r²SCAN+U", "program": "dft", "energy_above_hull_meV_per_atom": 3, "magnetic_order": "ferromagnetic", "kind_of_order_is_decided_in_this_method": false}, "notes_on_the_results": {"notes": ["Electrons, whose edge lies at a point near k = (0.35, 0.29, 0): 35.8 mₑ in the ab plane and 170 along c, with a harmonic mean of 48.6. Their density-of-states mass, that of one band with both spins which would hold as many carriers as all their valleys do, is 19.5 mₑ. At the edge's own wavevector, the next band of its spin lies 0.01 eV higher. Among the states within 0.1 eV of the edge, that vertical distance falls to zero. The other spin's edge lies about 0.65 eV higher.", "The valence band comes within 0.02 eV of its top at a point near k = (0.35, 0.29, 0) too.", "The remaining notes are on the crystal's structure and ground state.", "The magnetic order is undecided, since the lowest states are too close to rank with confidence."], "on_the_method": {"known_error": "We have no test on magnets or on bands as narrow as its electrons' and holes', whose masses depend strongly on the functional and the U, and whose real carriers often hop as small polarons."}}, "run_times": {"this_property": ["r²SCAN+U single point with band energies, 6 runs (18 atoms, 108 k-points, spin-polarised): from 19 s (bands at 14 k-points) to 2.0 min (bands at 320 k-points) on 16 vCPUs (Intel Xeon), summing to 5.3 min.", "BoltzTraP2, band interpolation and Boltzmann transport (18 atoms, 16 bands, 149 irreducible k-points): 4 s on 4 vCPUs (AMD EPYC).", "Together these used 85 vCPU-minutes."]}}